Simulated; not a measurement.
{"formula": "TaNb3Mo4", "space_group": "Pmmm", "property": "relaxed structure and formation energy", "method": {"name": "r²SCAN", "program": "dft", "known_error": "On alloys and other crystals with few anions or none in our tests, it missed measured formation enthalpies by 0.05 eV per atom and volumes by 1.5% on average. Its competing phases and elements may have used one too. Put on one zero, their energies agreed within 0.13 meV per atom in nine of ten, but about one magnetic run in fifty ended in another state."}, "notes": ["A learned potential took the relaxation's first steps, and DFT finished it. No distortion of lower symmetry was looked for, except any that an order of spins or orbitals brings, so the crystal may be unstable against one.", "The values with spin–orbit coupling rest on a further run, with no atom moved. All the others leave it out.", "The hull is built from a list of measured and predicted phases of these elements, in the same method. Most of those were relaxed by a learned potential and then loosely by DFT, which in a few left the potential's cell as it was.", "In our tests the cohesive energies of 22 transition metals missed by 0.4 eV per atom on average, and a compound carries its elements' errors in proportion.", "The states at the Fermi level are averaged over about 0.1 eV.", "A label such as Nb1 counts that element's sites, in the structure's order.", "The formation energy is relative to bcc Ta, bcc Nb and bcc Mo.", "Our list of phases has no other structure of this formula, so none was compared."], "values": {"formation_energy_eV_per_atom": -0.146, "energy_above_hull_meV_per_atom": 2, "cohesive_energy_eV_per_atom": 6.37, "band_gap_eV": 0.0, "states_at_fermi_level_per_eV_per_atom": 0.57, "unenhanced_sommerfeld_coefficient_mJ_per_K2_per_mol_of_atoms": 1.33, "density_g_per_cm3": 10.52, "volume_Å3_per_atom": 16.65, "magnetic_order": "none", "formation_energy_with_spin_orbit_eV_per_atom": -0.148, "band_gap_with_spin_orbit_eV": 0.0, "states_at_fermi_level_with_spin_orbit_per_eV_per_atom": 0.56, "dimensions_of_bonding": 3, "is_polar": false, "nearest_neighbours_Å": {"Nb–Mo": 2.78, "Ta–Mo": 2.79}, "neighbours": {"Ta": "8 Mo at 2.79 Å, 4 Nb at 3.21 Å and 2 Ta at 3.22 Å", "Nb1": "8 Mo (4 at 2.78 and 4 at 2.79 Å) and 6 Nb at 3.22 Å", "Nb2": "8 Mo (2 at 2.78 and 6 at 2.79 Å), 2 Ta at 3.21 Å and 4 Nb at 3.22 Å", "Mo1": "4 Nb at 2.78 Å, 4 Ta at 2.79 Å and 6 Mo at 3.22 Å", "Mo2": "8 Nb at 2.79 Å and 6 Mo at 3.22 Å", "Mo3": "6 Nb (2 at 2.78 and 4 at 2.79 Å), 2 Ta at 2.79 Å and 6 Mo at 3.22 Å"}, "lowest_mixture_of_other_formulas": [{"formula": "Nb5Mo4", "space_group": "P-3m1", "share_of_atoms": 0.562, "formation_energy_eV_per_atom": -0.125, "structure_is_by_analogy": true}, {"formula": "Ta2Mo3", "space_group": "I4/mmm", "share_of_atoms": 0.312, "formation_energy_eV_per_atom": -0.199, "structure_is_from": "Alexandria"}, {"formula": "NbMo", "space_group": "Pm-3m", "share_of_atoms": 0.125, "formation_energy_eV_per_atom": -0.13, "structure_is_from": "OQMD"}], "energy_above_that_mixture_meV_per_atom": 2}, "structure": {"cell": {"a": 3.217, "b": 4.549, "c": 9.1}, "sites": [["Ta", "1a", 0, 0, 0], ["Nb", "1c", 0, 0, 0.5], ["Nb", "2r", 0, 0.5, 0.2491], ["Mo", "1f", 0.5, 0.5, 0], ["Mo", "1h", 0.5, 0.5, 0.5], ["Mo", "2s", 0.5, 0, 0.2503]], "relaxed_in": "r²SCAN", "before_relaxation": {"source": "a calculated one from the Alexandria database", "space_group": "Pmmm", "cell": {"a": 3.222, "b": 4.576, "c": 9.152}, "sites": [["Ta", "1a", 0, 0, 0], ["Nb", "1c", 0, 0, 0.5], ["Nb", "2r", 0, 0.5, 0.2493], ["Mo", "1f", 0.5, 0.5, 0], ["Mo", "1h", 0.5, 0.5, 0.5], ["Mo", "2s", 0.5, 0, 0.2501]]}}, "notes_on_the_results": {"notes": ["The relaxed crystal is itself among the listed phases, one from Alexandria.", "No lower state came from starting with parallel spins."]}, "run_times": {"relaxation_and_ground_state": ["The learned potential PET-MAD, first guess at the structure, which DFT may not use (8 atoms): 9 s on 4 vCPUs (Intel Xeon).", "r²SCAN single point, 5 runs (8 atoms): from 9 s (240 k-points, light settings) to 20 s (640 k-points) on 4 vCPUs (AMD EPYC), summing to 79 s.", "r²SCAN relaxation, 2 runs (8 atoms, 5 steps): 10 s (288 k-points) and 15 s (640 k-points) on 16 vCPUs (AMD EPYC).", "r²SCAN single point with band energies (8 atoms, 324 k-points, bands at 269 k-points): 10 s on 16 vCPUs (AMD EPYC).", "r²SCAN single point with density of states (8 atoms, 180 k-points, 1,440-point k-mesh for the density of states): 8 s on 16 vCPUs (AMD EPYC).", "r²SCAN+SOC single point with density of states (8 atoms, 180 k-points, 1,440-point k-mesh for the density of states): 42 s on 16 vCPUs (AMD EPYC).", "Together these used 29 vCPU-minutes."]}}